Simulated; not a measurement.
{"formula": "Sc2VGaC", "space_group": "P4/mmm", "property": "optical response and colour of a metal", "method": {"name": "r²SCAN", "program": "dft", "known_error": "In our tests on 21 metals, its reflectance near 633 nm missed the measured one by 4 percentage points in the median, but by 19 to 28 in copper, TiN and AuAl₂, and in an earlier test by 38 in VN."}, "notes": ["The spectrum is that of independent particles, without local fields or spin–orbit coupling. The free electrons' damping isn't calculated, but taken as 0.1 eV. The transitions between bands are smeared by 0.1 eV, and their lifetimes, which would smooth peaks and dips, are left out.", "A reflectance is a flat surface's at normal incidence, and the colour is that of its mirror reflection in daylight. They and ε are means over polarisations. The film is free-standing and has that mean ε, and the sunlight is AM1.5G. The sphere is far smaller than the wavelength, and a value for a range is a mean over photon energy.", "These are the figures of the magnetic order that is given, and can change much with that order. The plasma energy and colour can be far off if the moments are false.", "The lowest plasmon is taken as the first energy at which ε₁ rises through zero with an ε₂ under 2, or under 5 if that zero is sharp. The strongest peak of energy loss can lie far higher. Over 8 eV ε₁ often grazes zero, so the plasmon can be many eV wide, and another zero could have counted. Its energy hasn't been tested against measurement.", "The remaining notes are on the crystal's structure and ground state.", "r²SCAN can give a metal moments that are too large, or that the real one lacks, and can choose the wrong order."], "structure": {"cell": {"a": 4.489, "c": 4.002}, "sites": [["Sc", "2e", 0, 0.5, 0.5], ["V", "1a", 0, 0, 0], ["Ga", "1c", 0.5, 0.5, 0], ["C", "1b", 0, 0, 0.5]], "relaxed_in": "r²SCAN", "starting_structure": "a calculated one from the Alexandria database"}, "values": {"unscreened_plasma_energy_of_free_electrons_eV": 2.3, "least_unscreened_plasma_energy_over_polarisations_eV": 2.16, "polarisation_of_plasmon_and_onset": "along c", "lowest_plasmon_eV": 15.29, "interband_onset_eV": null, "reflectance_percent": {"450 nm": 49, "550 nm": 50, "633 nm": 48, "650 nm": 48}, "permittivity_at_633_nm": {"ε1": 9.6, "ε2": 19}, "interband_ε2": {"0.5 eV": 12, "0.75 eV": 14, "1 eV": 17, "1.25 eV": 23, "1.5 eV": 23, "2 eV": 19, "3 eV": 16, "5 eV": 8.6}, "colour_CIELAB": {"L*": 76, "a*": -1, "b*": 0, "C*": 1}, "sunlight_absorbed_by_an_opaque_piece_percent": 51, "daylight_through_a_10_nm_film_percent": 23, "width_of_hyperbolic_range_eV": 0.0, "absorption_of_a_small_sphere_in_water_um2_per_um3": {"400 to 700 nm": 12, "700 to 1350 nm": 3.8}, "mean_interband_ε2_from_800_to_2500_nm": 18}, "ground_state": {"method": "r²SCAN", "program": "dft", "energy_above_hull_meV_per_atom": 47, "magnetic_order": "ferromagnetic"}, "notes_on_the_results": {"notes": ["The free electrons' plasma energy is 2.30 eV (2.2 across c and 2.6 along c). The plasmon is given for light polarised along c, where the crystal conducts best. That polarisation's ε₁ first rises through zero at 0.40 eV, but with an ε₂ of 23 that is too damped to count as a plasmon. The lowest zero that is sharp, or has little loss, is the plasmon at 15.29 eV.", "Up to 8 eV, the mean ε₂ of the transitions between bands has a local peak of 25 at 1.4 eV. For light polarised along c, the ε₂ of the transitions between bands is already over 1 at 0.3 eV, the lowest energy that is looked at, so no onset is given. A clear window, in which it stays under 1 just above the plasmon, is looked for only where the plasmon lies under 5 eV.", "The absorption of a small sphere of it in water has no strong, clear peak between 0.5 and 5 eV, but rises to 56 μm² per μm³ by 5 eV. The sphere's plasmon needs ε₁ near −3.5 and a small ε₂.", "From 3.77 eV to 4.54 eV, ε₁ is negative for one polarisation and positive for another, and that is the widest of several such stretches. But to count as hyperbolic it has to be larger in size than ε₂ in both, and no such range is 0.05 eV wide. Within that stretch it comes nearest at 3.96 eV, where ε is −1.8 + 12i across c and 1.4 + 11i along c."]}, "run_times": {"this_property": ["r²SCAN single point with independent-particle optics (5 atoms, 1,024 k-points, 69 bands, k·p interpolation between the k-points, spin-polarised): 1.9 min on 4 vCPUs (Intel Xeon)."]}}